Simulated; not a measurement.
{"formula": "Ir2ZnIn2", "space_group": "C2/c", "property": "electric field gradients and quadrupole couplings", "method": {"name": "r²SCAN", "program": "dft", "known_error": "These runs use's own PAW data, which differ from the ground state's."}, "notes": ["The gradients are for atoms at rest. Vzz is the tensor's principal value of largest size. A coupling is the size of eQVzz/h, for the isotope's tabulated quadrupole moment Q (Stone, IAEA, INDC(NDS)-0833, 2021).", "Spin–orbit coupling is left out, which can move the gradients at and beside Ir and In. In our tests it moved some heavy elements' by next to nothing, and Bi's in Bi₂Se₃ by over half."], "caution": "Some of these results are doubtful; see the notes after them.", "values": {"sites": {"Ir": {"Vzz_1e21_V_per_m2": -32.6, "asymmetry": 0.09, "Vzz_axis": "towards a neighbouring Ir", "isotope": "191Ir", "quadrupole_coupling_size_MHz": 643, "highest_NQR_line_MHz": 322}, "Zn": {"Vzz_1e21_V_per_m2": -11.3, "asymmetry": 0.29, "isotope": "67Zn", "quadrupole_coupling_size_MHz": 33.2, "highest_NQR_line_MHz": 9.8}, "In": {"Vzz_1e21_V_per_m2": 14.5, "asymmetry": 0.51, "isotope": "115In", "quadrupole_coupling_size_MHz": 270, "highest_NQR_line_MHz": 44.1}}}, "structure": {"cell": {"a": 9.862, "b": 5.17, "c": 7.384, "beta": 107.43}, "sites": [["Ir", "8f", 0.1312, 0.1554, 0.0118], ["Zn", "4e", 0, 0.1555, 0.25], ["In", "8f", 0.1466, 0.346, 0.65]], "relaxed_in": "r²SCAN", "starting_structure": "a calculated one from the Alexandria database"}, "ground_state": {"method": "r²SCAN", "program": "dft", "energy_above_hull_meV_per_atom": 104, "magnetic_order": "none"}, "notes_on_the_results": {"notes": ["Among the atoms of Ir, Vzz lies along 2 different directions.", "By Löwdin's projections in the DFT code, Ir's d orbitals hold 8.29 electrons, and dxy + dx²−y² − (dxz + dyz)/2 − dz² is +0.13, with z along the axis of Vzz. These counts move charge from anions to cations, so they compare only between sites with like neighbours, and to about 0.03 electron. A positive imbalance makes Vzz more positive, but uneven p orbitals, which aren't counted, often outweigh it.", "The gradient at Ir is less sure than the known error says.", "At Zn and In, a coarser mesh of k-points may change the gradient by up to a quarter, or by 0.04 × 10²¹ V/m² where it is small.", "The remaining notes are on the crystal's structure and ground state.", "The crystal lies 104 meV per atom above another structure of this formula, one from Alexandria in space group Immm."]}, "run_times": {"this_property": ["r²SCAN single point with electric field gradients (10 atoms, 2,400 k-points): 81 s on 16 vCPUs (Intel Xeon).", "r²SCAN single point with electric field gradients on a coarser k-mesh as a check (10 atoms, 1,152 k-points): 1.9 min on 4 vCPUs (Intel Xeon).", "r²SCAN single point (10 atoms, 480 k-points): 9 s on 16 vCPUs (AMD EPYC).", "Together these used 32 vCPU-minutes."]}}